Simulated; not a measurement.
{"formula": "La8Ga2Ti2O19", "space_group": "Pm", "property": "band gap", "method": {"name": "HSE06, without phonons or spin–orbit coupling, but for the values that name the coupling", "program": "dft", "known_error": "In our tests on 25 oxides of early transition metals to which it gave 2 to 4 eV, HSE06 missed the measured gap, mostly an edge of absorption, by 0.4 eV on average, and was usually too wide."}, "notes": ["Coordinates of k are in the reciprocal axes of the conventional cell."], "structure": {"cell": {"a": 11.141, "b": 3.933, "c": 11.288, "beta": 90.16}, "sites": [["La", "1a", 0, 0, 0], ["La", "1a", 0.0433, 0, 0.6577], ["La", "1a", 0.4948, 0, 0.9243], ["La", "1a", 0.5369, 0, 0.2776], ["La", "1b", 0.2816, 0.5, 0.131], ["La", "1b", 0.321, 0.5, 0.5148], ["La", "1b", 0.7726, 0.5, 0.7821], ["La", "1b", 0.8039, 0.5, 0.4324], ["Ga", "1a", 0.0859, 0, 0.3415], ["Ga", "1b", 0.2056, 0.5, 0.845], ["Ti", "1a", 0.5993, 0, 0.5924], ["Ti", "1b", 0.7045, 0.5, 0.0865], ["O", "1a", 0.1405, 0, 0.1951], ["O", "1a", 0.1556, 0, 0.8406], ["O", "1a", 0.1865, 0, 0.4658], ["O", "1a", 0.3999, 0, 0.113], ["O", "1a", 0.4411, 0, 0.5583], ["O", "1a", 0.637, 0, 0.7518], ["O", "1a", 0.6613, 0, 0.0925], ["O", "1a", 0.6822, 0, 0.4478], ["O", "1a", 0.8955, 0, 0.8174], ["O", "1a", 0.9332, 0, 0.3822], ["O", "1b", 0.1173, 0.5, 0.9941], ["O", "1b", 0.1847, 0.5, 0.6765], ["O", "1b", 0.3598, 0.5, 0.9086], ["O", "1b", 0.3992, 0.5, 0.3207], ["O", "1b", 0.6193, 0.5, 0.9433], ["O", "1b", 0.6377, 0.5, 0.5937], ["O", "1b", 0.6674, 0.5, 0.2517], ["O", "1b", 0.8574, 0.5, 0.041], ["O", "1b", 0.9134, 0.5, 0.6138]], "relaxed_in": "r²SCAN", "starting_structure": "a calculated one from the Materials Project"}, "values": {"band_gap_eV": 3.96, "gap_type": "indirect", "valence_top_at": "zone-boundary point k = (0.5, 0.5, −0.5)", "conduction_bottom_at": "Γ", "least_direct_gap_eV": 4.19, "least_direct_gap_at": "Γ", "band_gap_with_spin_orbit_eV": 3.95}, "ground_state": {"method": "r²SCAN", "program": "dft", "energy_above_hull_meV_per_atom": 52, "band_gap_eV": 3.05, "magnetic_order": "none"}, "notes_on_the_results": {"notes": ["The gap with spin–orbit coupling is HSE06's, less the 0.01 eV that the coupling takes from the gap in r²SCAN on this structure."]}, "run_times": {"this_property": ["HSE06 single point with band energies (31 atoms, 12 k-points, bands at 5 k-points): 55 s on 16 vCPUs (AMD EPYC).", "r²SCAN+SOC single point with band energies (31 atoms, 20 k-points, with a search for the band edges over many further k-points): 3.7 min on 16 vCPUs (AMD EPYC).", "Together these used 74 vCPU-minutes.", "Of these, the runs added for a study of the band edges with spin–orbit coupling (methods run: r²SCAN+SOC) used 60 vCPU-minutes.", "A calculation may also rest on runs that weren't added for it."]}}